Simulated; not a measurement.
{"material": "monolayer SnS₂ on Ni(110)", "family": "contacts to monolayer semiconductors", "design": {"channel": "SnS2", "contact": "Ni", "face": "(110)"}, "method": "r²SCAN+rVV10 with PAW at 420 eV and 0.1 eV of Gaussian smearing relaxes one sheet on a slab at least 6.5 Å thick, from a structure that the learned potential PET-MAD has chosen and relaxed. A metal's values are the mean of two thicknesses. The free sheet's band edges are HSE06's, with spin–orbit shifts from r²SCAN in VASP.", "check_against_measurements": {"summary": "Against published spectra of 18 monolayers on clean conductors (such as those of Bruix et al.), hole barriers were 0.20 eV off (root mean square, and 0.64 at worst), and the change from one channel to another 0.13 eV off, while three monolayer transistors' electron barriers (Xing et al. and Liu et al.) were 0.16 to 0.63 eV under the calculated ones. The change from one contact to another is much less sure: in those spectra it was 0.23 eV off, no better than predicting no change (0.20), and in devices, mostly of thicker flakes that were calculated as one sheet, it was 0.34 eV off against 0.42, a gain that rests on one laboratory's series, with only 5 of 14 large calculated changes measured at half their size or more. One more measured contact gave no result, as its relaxation didn't settle. A later comparison, with one spectrum each of MoSSe, WSSe, PtTe₂, phosphorene, arsenene and PbI₂ (such as that of Sakano et al.), was worse: their hole barriers were 0.38 eV off (0.73 for phosphorene), and a change of channel 0.41 eV, against 0.73 for predicting none. Beyond those, only the dichalcogenides of Mo and W, PtSe₂, InSe and GaSe were compared. The other properties, the metallic compounds and most of the other contacts weren't.", "properties": {"electron barrier": {"bar": "missed, with an error of 0.23 eV in a change of contact in spectra, against 0.20 for predicting no change, though it met the bar in devices and, over all the spectra, for a change of channel", "least_change_taken_as_resolved": "0.45 eV"}, "hole barrier": {"bar": "missed, with an error of 0.23 eV in a change of contact in spectra, against 0.20 for predicting no change, though it met the bar in devices and, over all the spectra, for a change of channel", "least_change_taken_as_resolved": "0.45 eV"}}, "failed": {"a barrier's change between two contacts, against spectra": "an error in a change of 0.23 eV, against a bar of 0.40 and 0.20 for predicting no change, though it beat that against devices"}}, "no_result": "The electrons did not reach self-consistency.", "run_times": ["starting structure from the learned potential PET-MAD, 2 runs (101 to 112 atoms): 99 to 167 s each on 16 vCPUs (AMD EPYC).", "r²SCAN+rVV10 relaxation in our DFT code, 2 runs (101 to 112 atoms): 3,339 to 3,729 s each on 60 vCPUs (AMD EPYC).", "r²SCAN+rVV10 single point in our DFT code, 2 runs (101 to 112 atoms): 1,404 to 12,514 s each on 60 vCPUs (AMD EPYC).", "a step, with no result, 2 runs: 2,569 to 3,426 s each on 60 vCPUs (AMD EPYC)."]}